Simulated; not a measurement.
{"formula": "BaPt5Au7", "space_group": "Imm2", "property": "orbital make-up of the electronic states", "method": {"name": "r²SCAN, with Löwdin's projections of the states", "program": "our DFT code", "known_error": "In our tests on 61 crystals, our DFT code and VASP agreed within 0.05 eV on a centre and 1 point on a share nine times in ten, but another choice of orbitals often changes a share by 10 to 60% of itself, and typically moves a centre by 0.1 eV, or by 0.3 for an early metal's d and 0.7 for a metal's p."}, "notes": ["Our DFT code projects the states on free atoms' orbitals, made orthogonal by Löwdin's method, and our own script averages over energy, so counts and shares are approximate.", "A shell's centre is the mean energy of the middle 80% of its filled states, over all its element's atoms, and its marks are the means around their 10% and 90% points. Its count includes its share of the bonds, so a formally empty shell has one too.", "Energies are from the Fermi level, and states are counted down to −12 eV, or −17 for Ba 5p. A shell may have gaps between its marks, so its centre is a mean and needn't be a level. Weight in a distant band can pull a mark far out, and the centre too.", "Densities of states are of both spins, and are converged to about 5%, except beside narrow peaks and in dips. Those at the Fermi level are averaged over about 0.1 eV, so beside a steep edge they take in its tail.", "The rest of the states lies in shells that aren't named, such as most elements' outer s, or in no orbital, as between the atoms. Most metals' empty p shells aren't projected on, so their neighbours' counts and shares take in part of that weight.", "The empty d shell of Ba is projected on for the shares, and not for the counts.", "The d shell of Ba is wide enough to take in part of the neighbours' states, so its weight at the Fermi level can be too high.", "These states are calculated without spin–orbit coupling, which would split Au 5d, Ba 5p and Pt 5d."], "structure": {"cell": {"a": 5.507, "b": 9.374, "c": 9.397}, "sites": [["Ba", "2a", 0, 0, 0], ["Pt", "2b", 0, 0.5, 0.2566], ["Pt", "8e", 0.2504, 0.2477, 0.7519], ["Au", "2a", 0, 0, 0.3443], ["Au", "2a", 0, 0, 0.6613], ["Au", "2b", 0, 0.5, 0.727], ["Au", "4d", 0, 0.2786, 0.5013], ["Au", "4d", 0, 0.3461, -0.0009]], "relaxed_in": "r²SCAN", "starting_structure": "a calculated one from the Alexandria database"}, "values": {"filled_shells": {"Ba 5p": {"electrons_per_atom": 6.0, "centre_eV": -12.97, "lower_mark_eV": -13.0, "upper_mark_eV": -11.6}, "Pt 5d": {"electrons_per_atom": 9.1, "centre_eV": -2.84, "lower_mark_eV": -5.6, "upper_mark_eV": -0.8}, "Au 5d": {"electrons_per_atom": 9.7, "centre_eV": -4.06, "lower_mark_eV": -5.8, "upper_mark_eV": -1.9}}, "states_at_the_fermi_level_per_eV_per_atom": 0.45, "mean_states_per_eV_per_atom_in_ranges_from_the_fermi_level": {"−1.5 to 0 eV": 0.91, "−0.3 to 0 eV": 0.49, "0 to 0.3 eV": 0.44, "0 to 1.5 eV": 0.32}, "shares_at_the_fermi_level_percent": {"Pt 5d": 55, "Au 5d": 16, "Ba 5d": 2, "the rest": 27}, "states_at_the_fermi_level_per_eV_per_atom_of_its_element": {"Ba 5d": 0.14, "Pt 5d": 0.64, "Au 5d": 0.13}}, "ground_state": {"method": "r²SCAN", "program": "our DFT code", "energy_above_hull_meV_per_atom": 30, "magnetic_order": "none"}, "notes_on_the_results": {"notes": ["Within 1.5 eV of the Fermi level the density of states, per eV and atom and averaged over about 0.1 eV, is highest (1.50) at the lower end of that range. Within 1.5 eV of the Fermi level it is lowest (0.21) at +1.35 eV."]}, "run_times": {"this_property": ["Our DFT code, r²SCAN single point with density of states, 2 runs (13 atoms, 8×8×8 k-mesh, 14×14×14 k-mesh for the density of states): 1.8 to 2.2 min each on 16 vCPUs (AMD EPYC).", "Of these, the runs added for the analysis of the shells (methods run: r²SCAN) used 29 vCPU-minutes.", "Of these, the runs added for the analysis of the Fermi level (methods run: r²SCAN) used 36 vCPU-minutes.", "A calculation may also rest on runs that weren't added for it."]}}